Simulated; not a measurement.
{"formula": "BaSi2", "space_group": "Pnma", "property": "point defect", "of": {"defect": "As on Si's site", "site": ["Si", "4c", 0.1981, 0.25, 0.4668]}, "method": {"name": "HSE06 supercell at one k-point, with the atoms held where r²SCAN left them after a search in PBEsol, and corrected for its size", "program": "VASP 6.6.1, with our DFT code for the band gap and the permittivities, and pydefect 0.10.1 for the correction", "known_error": "Twenty donors' levels were 0.13 eV from measured ones on average, but the eight deeper than 0.1 eV were 0.3 off and the worst 1.2."}, "notes": ["Only the nearest neighbours are listed, so longer bonds may be left out."], "caution": "Some of these results are doubtful; see the notes after them.", "values": {"host_band_gap_eV": 1.28, "stable_charges": null, "transition_levels": [{"charges": "+1/0", "above_valence_band_eV": null, "below_conduction_band_eV": null}, {"charges": "0/-1", "above_valence_band_eV": null, "below_conduction_band_eV": null}]}, "structure": {"cell": {"a": 9.019, "b": 6.762, "c": 11.604}, "sites": [["Ba", "4c", 0.0142, 0.25, 0.1922], ["Ba", "4c", 0.3418, 0.25, 0.9047], ["Si", "4c", 0.1981, 0.25, 0.4668], ["Si", "4c", 0.4141, 0.25, 0.5897], ["Si", "8d", 0.1948, 0.0733, 0.6446]], "relaxed_in": "r²SCAN", "starting_structure": "a measured one from the Crystallography Open Database"}, "ground_state": {"method": "r²SCAN", "program": "our DFT code", "energy_above_hull_meV_per_atom": 0, "magnetic_order": "none"}, "notes_on_the_results": {"notes": ["Charges from +1 to −1 were calculated, in a supercell of 48 atoms whose images lie 11.3 Å apart. There, at one mean-value k-point, away from Γ, VASP relaxed 13 defect structures with PBEsol, and then, with r²SCAN, the best at each charge that the defect held. A relaxation stops, often at its first step in the second functional, once it is predicted to gain under 4 meV more in the first or 8 meV in the second, and that gain is counted. One that runs out of steps may have up to 50 meV left. The size correction (after Kumagai and Oba) uses a static permittivity of 16.7 to 17.9 by axis. Of three sites it is on the one that is lowest at a charge of +1, by 0.01 and 0.05 eV in PBEsol. Its other charges were started only there, and on another site its levels may differ.", "VASP then ran HSE06 on two of the defect's structures and on the perfect cell, with the atoms held. Those are the states that were stable in r²SCAN or might become so, and the hybrid hasn't tested any other charge. The valence-band top is the perfect cell's highest level, moved by r²SCAN's step from its k-point to the true top, and the gap of 1.3 eV is HSE06's by our DFT code.", "As the Fermi level rises through the gap, the defect's charge seems to go from +1 to 0, then −1. (+1/0) isn't settled: at a charge of 0, the search for a trapped electron found only one that is spread over many atoms, whose depth this method can't give. Whatever that state's energy, the charges +1 and −1 cross 1.26 eV above the valence-band top and 0.02 eV below the conduction-band bottom, so the donor level is at least that deep. (0/−1) isn't settled: at a charge of 0, the search for a trapped electron found only one that is spread over many atoms, whose depth this method can't give. The charge of −1 may not be stable at all, since the state at a charge of 0 may lie lower.", "Counting from the valence-band top, the study from r²SCAN's energies, in the same gap, has (+1/−1) unsettled at 1.26 eV. Not all of that study's levels are settled.", "At a charge of +1, it has 3 Si at 2.42 to 2.49 Å, where Si had 3 Si at 2.38 to 2.42 Å. At a charge of −1, it has 2 Si at 2.44 to 2.49 Å, where Si had 3 Si at 2.38 to 2.42 Å (of which 1 Si is now 3.12 Å away), and lies 0.4 Å off the site.", "The remaining notes are on the crystal's structure and ground state.", "The crystal's relaxation moved far from the starting structure.", "At its size, the gap in r²SCAN is typically 20 to 40% too narrow, by our tests, and can be under half the real one."]}, "run_times": {"this_property": ["Our DFT code, r²SCAN single point (24 atoms, 18 k-points): 18 s on 4 vCPUs (AMD EPYC).", "Our DFT code, HSE06 single point with band energies (24 atoms, 18 k-points, bands at 2 k-points): 2.4 min on 32 vCPUs (AMD EPYC).", "Our DFT code, r²SCAN single point with band energies (24 atoms, 32 k-points, bands at 4 k-points): 31 s on 4 vCPUs (AMD EPYC).", "Our DFT code, r²SCAN DFPT Γ-point phonons, permittivity and Born charges with their ground state (24 atoms, 36 k-points, further k-points of its own for the field's response): 2.4 min on 16 vCPUs (AMD EPYC).", "pydefect, finite-size charge corrections, 17 runs: 1 to 3 s each on 4 vCPUs (AMD EPYC), summing to 37 s.", "Its runs, timed or not, include those on the perfect crystal, and the semilocal search for the defect's structures."]}}